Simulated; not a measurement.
{"material": "amorphous Hf₆₂Si₃₈ oxynitride with 27% N", "nominal_atomic_percent": {"Hf": 22.45, "N": 17.22, "O": 46.57, "Si": 13.76}, "how_its_cells_were_made": "The learned potential PET-MAD-S 1.6 cooled 6 melts of about 101 atoms (starting temperature 4200 to 4500 K) at 92 to 98 K/ps, with its pressure corrected to DFT's, to 45% of their starting temperature, and then to 300 K in a few ps. VASP, in r²SCAN+rVV10 without spin, then relaxed each glass's atoms and volume at 0 K. Springs kept the hot anions from pairing. So fast a quench leaves more disorder than a real glass has, and the composition may really crystallise or unmix.", "cell": "Number 6 of 6. One cell's values scatter about the glass's.", "atoms_in_the_cell": {"Hf": 22, "N": 16, "O": 46, "Si": 13}, "structure": {"method": "A learned potential's quench, last relaxed in r²SCAN+rVV10 by our DFT code.", "cubic_cell_side_angstrom": 10.72, "positions_angstrom": {"Hf": [[9.91, 9.69, 0.45], [2.03, 8.29, 2.52], [5.29, 3.48, 7.9], [0.37, 2.1, 3.72], [9.84, 3.17, 10.39], [2.47, 2.26, 6.97], [10.02, 5.0, 3.2], [7.85, 0.51, 9.13], [7.29, 5.29, 1.77], [3.92, 9.29, 7.75], [5.96, 8.59, 4.88], [2.22, 4.71, 1.45], [8.12, 5.42, 5.69], [7.59, 2.69, 3.91], [10.26, 2.93, 7.19], [9.33, 7.99, 4.11], [0.84, 0.1, 8.56], [4.95, 6.25, 10.27], [7.78, 5.18, 8.95], [2.42, 5.28, 8.13], [4.43, 10.52, 0.29], [2.14, 7.65, 10.07]], "N": [[9.88, 4.47, 8.76], [9.24, 0.85, 4.54], [7.34, 1.04, 2.61], [2.74, 6.41, 2.61], [6.41, 1.68, 5.38], [6.56, 3.26, 1.38], [2.96, 5.66, 10.43], [9.18, 6.88, 10.03], [5.16, 5.41, 1.92], [1.75, 1.04, 2.51], [7.92, 10.69, 7.09], [7.83, 4.81, 3.68], [0.5, 8.08, 0.75], [9.06, 6.66, 2.17], [0.97, 6.67, 8.74], [5.41, 3.25, 3.69]], "O": [[6.28, 0.84, 0.0], [7.05, 4.43, 7.23], [9.71, 9.12, 5.69], [2.88, 9.6, 3.76], [6.77, 7.05, 8.96], [9.51, 3.01, 2.79], [8.39, 4.45, 0.15], [5.03, 9.91, 9.16], [9.11, 3.54, 5.66], [0.44, 8.06, 3.54], [3.96, 7.51, 8.98], [6.11, 1.54, 8.05], [3.58, 3.26, 1.6], [4.45, 0.33, 2.22], [3.26, 8.86, 0.77], [9.84, 6.15, 4.86], [3.0, 1.05, 10.63], [1.02, 2.88, 0.57], [10.44, 0.62, 6.95], [1.0, 2.21, 5.56], [4.47, 5.77, 4.66], [1.26, 4.07, 7.11], [9.4, 9.88, 2.36], [9.71, 10.21, 9.2], [7.3, 7.22, 5.23], [3.61, 1.26, 4.55], [3.4, 3.35, 8.52], [2.45, 6.43, 6.44], [2.73, 0.33, 7.34], [4.24, 2.95, 6.19], [5.85, 4.59, 9.59], [6.68, 7.05, 0.64], [1.08, 3.99, 3.26], [7.86, 9.29, 10.49], [0.19, 5.3, 1.05], [8.94, 2.19, 8.71], [8.94, 6.36, 7.46], [5.08, 7.83, 3.29], [4.61, 7.84, 6.28], [0.62, 0.35, 0.1], [5.37, 10.14, 6.33], [8.64, 1.52, 0.32], [1.01, 2.05, 8.57], [2.09, 9.24, 8.83], [4.5, 5.36, 7.32], [7.58, 9.43, 3.98]], "Si": [[5.07, 3.64, 2.13], [3.19, 0.38, 3.24], [9.29, 10.64, 6.04], [4.37, 6.36, 3.12], [1.71, 1.4, 0.83], [10.14, 6.2, 8.59], [8.37, 10.72, 3.33], [4.9, 2.24, 4.85], [4.0, 6.32, 6.09], [6.44, 0.64, 6.66], [10.1, 6.74, 0.83], [7.15, 1.7, 1.11], [7.64, 7.72, 10.18]]}}, "density": {"method": "The volume that VASP's r²SCAN+rVV10 gave after the learned potential's quench.", "known_error": "It was 4% from the measured density (root mean square) in 45 oxide glasses and dense films.", "g_per_cm3": 7.08}, "thermal_conductivity": {"method": "Calculated by the harmonic theory of Allen and Feldman, in r²SCAN+rVV10 without spin, by our plane-wave PAW DFT code. That relaxed the cell's atoms again at its volume, to 0.003 eV/Å, and found its force constants by perturbation theory, at 500 eV and Γ. They were interpolated to 4×4×4 wavevectors, with the long-ranged forces of the Born charges. A mode's diffusivity sums its couplings to the others by the heat flux, and we gave that sum's delta function a Gaussian's standard deviation of 1.4 meV, which is four spacings of the lower half of the modes. The modes have Bose–Einstein statistics, and the structure is frozen at every temperature. Anharmonicity, the long free paths of sound waves, any electrons' heat and a film's interfaces are left out.", "known_error": "It usually reads low, and it failed its check on films. For about 55 bulk oxide glasses at room temperature, it gave a median 0.8 of the measured value, and 0.65 to 1.1 for eight in ten. About a quarter of those were measured as diffusivities, which we multiplied by our own heat capacities. For 19 oxide and nitride films the median was 0.8 too, but that range was 0.5 to 1.6, and it predicted the changes between one laboratory's films no better than assuming none. In–Zn and In–Ga–Zn oxides read 0.45 to 0.75, and no oxide of Hf or Zr could be checked. Other temperatures are nearly unchecked, and the cold values can be much lower still, as Si₃N₄'s was at 100 K.", "at_300_k_w_per_m_k": 0.67, "along_x_y_and_z_at_300_k_w_per_m_k": [0.678, 0.67, 0.661], "by_temperature_w_per_m_k": {"100 K": 0.323, "150 K": 0.447, "200 K": 0.543, "250 K": 0.615, "300 K": 0.67, "400 K": 0.743, "500 K": 0.786, "600 K": 0.813}}, "dielectric_response": {"method": "Perturbation theory in r²SCAN+rVV10 by our DFT code, on a shifted 2×2×2 mesh, with the ions' part from the harmonic modes at Γ. One soft mode can dominate that part in a cell.", "known_error": "These weren't themselves checked against measurements. In 356 oxide cells both constants were a median 2% above those of a method in VASP, whose static constant erred by about 25% against measured oxides. That one was 1.6 to 1.8 times too high for five of nine films with much La or Zr, and only 0.4 to 0.6 of the four highest measured constants, those of Nb₂O₅, SrTa₂O₆, LaLuO₃ and a bismuth borate.", "electronic_dielectric_constant": 4.11, "static_dielectric_constant": 13.7, "mean_born_charges_e": {"Hf": 4.72, "N": -2.62, "O": -2.29, "Si": 3.34}}, "run_times": ["r²SCAN+rVV10 relaxation, perturbation theory with a field and Allen–Feldman sums in our DFT code (97 atoms): 634 s on 16 vCPUs (AMD EPYC)."]}